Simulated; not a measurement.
{"formula": "Y2MnNi4P3", "space_group": "P-4m2", "property": "magnetic ground state among collinear orders", "method": {"name": "r²SCAN", "program": "dft", "known_error": "On metals of V to Ni other than oxides and halides in our tests, it told rightly whether a magnet has a net moment or is an antiferromagnet in 82 of 96, made strong magnets' net moments 14% too large on average, and gave moments to 13 of 22 that have no magnetic order. Its competing phases and elements may have used any of our builds. Put on one zero, their energies agreed within 0.13 meV per atom in nine of ten, but about one magnetic run in fifty ended in another state."}, "notes": ["The moments are spins alone, and a site's is that within a sphere whose radius is about 0.4 of its atom's shortest bond.", "A label such as Ni3 counts that element's sites, in the structure's order.", "Plain r²SCAN's moments in the antiferromagnetic metals that we tested were about right where the measured ones are large, but 1 to 2 μB too high where those are about 2 μB or less. Plain r²SCAN also gives moments, small or large, to many metals that have no magnetic order."], "caution": "Some of these results are doubtful; see the notes after them.", "structure": {"cell": {"a": 3.853, "c": 9.673}, "sites": [["Y", "2g", 0, 0.5, 0.2602], ["Mn", "1a", 0, 0, 0], ["Ni", "1c", 0.5, 0.5, 0.5], ["Ni", "1d", 0, 0, 0.5], ["Ni", "2g", 0, 0.5, 0.8601], ["P", "1b", 0.5, 0.5, 0], ["P", "2g", 0, 0.5, 0.6308]], "relaxed_in": "r²SCAN", "starting_structure": "a calculated one from the Alexandria database"}, "values": {"magnetic_order": "antiferromagnetic", "kind_of_order_is_decided_in_this_method": false, "net_moment_μB_per_formula_unit": 0.0, "site_moments_μB": {"Y": [0.05, -0.05], "Mn": [3.5, -3.5], "Ni3": [0.24, -0.24]}, "list_of_orders": [{"order": "spins opposed in none of the Mn–Mn pairs at 3.85 Å and half at 9.67 Å", "energy_meV_per_magnetic_atom": -4.7}, {"order": "the ground state's order (spins opposed in none of the Mn–Mn pairs at 3.85 Å and all at 9.67 Å)", "energy_meV_per_magnetic_atom": -3.2}, {"order": "parallel spins", "energy_meV_per_magnetic_atom": 0}, {"order": "spins opposed in half of the Mn–Mn pairs at 3.85 Å and none at 9.67 Å", "energy_meV_per_magnetic_atom": 0.9}, {"order": "spins opposed in all of the Mn–Mn pairs at 3.85 Å and none at 9.67 Å", "energy_meV_per_magnetic_atom": 59}]}, "ground_state": {"method": "r²SCAN", "program": "dft", "energy_above_hull_meV_per_atom": 68}, "notes_on_the_results": {"notes": ["By their coarse meshes of k-points, the list's energies can be several meV off.", "The magnetic order is undecided, since the lowest states are too close to rank with confidence. One of them has a net moment of 3.9 μB per formula unit, and the values are for another. Spins are parallel out to 8.62 Å, and opposed in all of the Mn–Mn pairs at 9.67 Å and in all at 10.41 Å. The spins form alternating (001) layers, 9.7 Å apart.", "This is the lowest state found from eight collinear starts. The list's distances and energies, per Mn, are from rougher runs with fewer k-points, on the structure relaxed from parallel spins. With the full k-points, and relaxed only where that promised a gain, this state lies 1.4 meV per Mn below parallel spins. Relaxing this order promised next to no gain, so its structure is the one to which the parallel start relaxed. The order that is lowest in the list ends 0.5 meV per Mn above this one. The list leaves out further states, from +7.6 up."]}}